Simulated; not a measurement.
{"formula": "Cs3ThU2O9", "space_group": "P3m1", "property": "magnetic ground state among collinear orders", "method": {"name": "r²SCAN+U (U = 1 eV on uranium)", "program": "dft", "known_error": "On oxides and halides of Ce and uranium we have tested it on only two measured magnets, which are too few to give its error."}, "notes": ["The moments are spins alone, and a site's is that within a sphere whose radius is about 0.4 of its atom's shortest bond.", "A label such as U1 counts that element's sites, in the structure's order.", "The values with spin–orbit coupling rest on a further run, with no atom moved and the spins started along c. All the others leave it out. A small change in an actinide's spin doesn't show that the coupling matters little.", "The moments on uranium are the spins alone, without the orbital moment, which opposes the spin and is usually as large or larger. The real moments on uranium, and their order, may be quite different, or they may vanish.", "In our tests on UO₂, CeO₂ and CeF₃, the gap in r²SCAN+U was about 1 to 3 eV too narrow (against the measured gaps in Chen and Kaltsoyannis, J. Phys. Chem. C 126, 11426, 2022; Lukens et al., Chemical Science, 2023; and Itoh et al., Journal of Luminescence, 2009).", "With spin–orbit coupling a gap in r²SCAN+U is usually too narrow, so it needn't be nearer the real one than the gap without.", "With a U, an order of the f orbitals can distort a crystal far more than it really does."], "caution": "Some of these results are doubtful; see the notes after them.", "structure": {"cell": {"a": 6.282, "c": 7.692}, "sites": [["Cs", "1a", 0, 0, 0], ["Cs", "1b", "1/3", "2/3", 0.333], ["Cs", "1c", "2/3", "1/3", 0.6652], ["Th", "1a", 0, 0, 0.5021], ["U", "1b", "1/3", "2/3", 0.8353], ["U", "1c", "2/3", "1/3", 0.1615], ["O", "3d", 0.1739, 0.8261, 0.6757], ["O", "3d", 0.5046, 0.4954, 0.0036], ["O", "3d", 0.8228, 0.1772, 0.3192]], "relaxed_in": "r²SCAN+U (U = 1 eV on uranium)", "starting_structure": "a calculated one from the Alexandria database"}, "values": {"magnetic_order": "ferromagnetic", "kind_of_order_is_decided_in_this_method": false, "net_moment_μB_per_formula_unit": 1.0, "magnetisation_T": 0.044, "site_moments_μB": {"U1": 0.91, "O1": -0.03}, "with_spin_orbit": {"sizes_of_spin_moments_μB": {"U": {"from": 0.02, "to": 0.85}}, "net_spin_moment_μB_per_formula_unit": 0.94}, "without_it_on_the_same_k_points": {"sizes_of_spin_moments_μB": {"U": {"from": 0.02, "to": 0.91}}, "net_spin_moment_μB_per_formula_unit": 1.0}, "list_of_orders": [{"order": "parallel spins", "energy_meV_per_magnetic_atom": 0}, {"order": "spins opposed in none of the U1–U1 pairs at 6.28 Å and all at 7.69 Å", "energy_meV_per_magnetic_atom": 0.0}, {"order": "spins opposed in 2/3 of the U1–U1 pairs at 6.28 Å and all at 7.69 Å", "energy_meV_per_magnetic_atom": 0.0}, {"order": "spins opposed in 2/3 of the U1–U1 pairs at 6.28 Å and none at 7.69 Å", "energy_meV_per_magnetic_atom": 0.2}]}, "ground_state": {"method": "r²SCAN+U", "program": "dft", "energy_above_hull_meV_per_atom": 72}, "notes_on_the_results": {"notes": ["By their coarse meshes of k-points, the list's energies can be several meV off.", "The lowest orders that were compared lie within 1 meV per magnetic atom of each other, so in this method the crystal would order only below about 10 K, if at all, unless other pairs of spins couple more strongly.", "The crystal's relaxation began in space group P-3m1 with 15 atoms in the primitive cell, and didn't keep that symmetry.", "The magnetic order is undecided, since the lowest states are too close to rank with confidence. One of them has opposed spins and no net moment, and the values are for another.", "This is the lowest state found from five collinear starts. The list's distances and energies, per magnetic atom, are from rougher runs with fewer k-points, on the structure relaxed from parallel spins. With the full k-points, and relaxed only where that promised a gain, the best other state lies within 0.1 meV per magnetic atom of it. The list leaves out the state without moments, which lies at +889. The atoms that count as magnetic here are half of the U.", "The electrons with a U may settle in several states, and this is the lowest that a search found in this cell. The orbitals with a U have less symmetry than the starting structure, and the atoms were free to follow. A run that starts from free atoms' orbitals, with high parallel spins, ends instead in a metal. That lies 10 meV per atom above the lowest state that a search of the orbitals finds, with both on a starting guess that a learned potential had relaxed and DFT hadn't."]}}